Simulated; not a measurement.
{"formula": "Mg5IrAu2", "space_group": "Pbam", "property": "optical response and colour of a metal", "method": {"name": "r²SCAN", "program": "dft", "known_error": "In our tests on 21 metals, its reflectance near 633 nm missed the measured one by 4 percentage points in the median, but by 19 to 28 in copper, TiN and AuAl₂, and in an earlier test by 38 in VN."}, "notes": ["The spectrum is that of independent particles, without local fields or spin–orbit coupling. The free electrons' damping isn't calculated, but taken as 0.1 eV. The transitions between bands are smeared by 0.1 eV, and their lifetimes, which would smooth peaks and dips, are left out.", "A reflectance is a flat surface's at normal incidence, and the colour is that of its mirror reflection in daylight. They and ε are means over polarisations. The film is free-standing and has that mean ε, and the sunlight is AM1.5G. The sphere is far smaller than the wavelength, and a value for a range is a mean over photon energy.", "r²SCAN puts the filled d bands of Au too high, so any transitions from them begin too low, in a true metal by some tenths of an eV.", "The lowest plasmon is taken as the first energy at which ε₁ rises through zero with an ε₂ under 2, or under 5 if that zero is sharp. The strongest peak of energy loss can lie far higher. Over 8 eV ε₁ often grazes zero, so the plasmon can be many eV wide, and another zero could have counted. Its energy hasn't been tested against measurement."], "structure": {"cell": {"a": 5.638, "b": 11.122, "c": 4.435}, "sites": [["Mg", "2a", 0, 0, 0], ["Mg", "4g", 0.1021, 0.2659, 0], ["Mg", "4h", 0.1707, 0.6053, 0.5], ["Ir", "2c", 0, 0.5, 0], ["Au", "4h", 0.167, 0.8635, 0.5]], "relaxed_in": "r²SCAN", "starting_structure": "a calculated one from the Alexandria database"}, "values": {"unscreened_plasma_energy_of_free_electrons_eV": 4.54, "least_unscreened_plasma_energy_over_polarisations_eV": 4.01, "polarisation_of_plasmon_and_onset": "along c", "lowest_plasmon_eV": 11.12, "interband_onset_eV": null, "reflectance_percent": {"450 nm": 66, "550 nm": 69, "633 nm": 68, "650 nm": 69}, "permittivity_at_633_nm": {"ε1": -13, "ε2": 21}, "interband_ε2": {"0.5 eV": 86, "0.75 eV": 69, "1 eV": 66, "1.25 eV": 43, "1.5 eV": 31, "2 eV": 20, "3 eV": 9.6, "5 eV": 3.5}, "plasmonic_quality_−ε1/ε2_at_633_nm": 0.62, "colour_CIELAB": {"L*": 86, "a*": 0, "b*": 2, "C*": 2}, "sunlight_absorbed_by_an_opaque_piece_percent": 29, "daylight_through_a_10_nm_film_percent": 22, "width_of_hyperbolic_range_eV": 0.0, "absorption_of_a_small_sphere_in_water_um2_per_um3": {"400 to 700 nm": 15, "700 to 1350 nm": 3.3}, "mean_interband_ε2_from_800_to_2500_nm": 58}, "ground_state": {"method": "r²SCAN", "program": "dft", "energy_above_hull_meV_per_atom": 27, "magnetic_order": "none"}, "notes_on_the_results": {"notes": ["The free electrons' plasma energy is 4.54 eV (4.0 along a, 4.7 along b and 4.9 along c). The plasmon is given for light polarised along c, where the crystal conducts best. With the transitions between bands, the lowest plasmon lies at 11.12 eV, where that polarisation's ε₁ rises through zero and ε₂, with the free electrons' part, is 1.5.", "For light polarised along c, the ε₂ of the transitions between bands is already over 1 at 0.3 eV, the lowest energy that is looked at, so no onset is given. A clear window, in which it stays under 1 just above the plasmon, is looked for only where the plasmon lies under 5 eV.", "At 633 nm, depending on the polarisation, it reflects 70% along a, 69% along b and 66% along c, a contrast of 4 points.", "The absorption of a small sphere of it in water has no strong, clear peak between 0.5 and 5 eV, but rises to 130 μm² per μm³ by 5 eV. The sphere's plasmon needs ε₁ near −3.5 and a small ε₂."]}, "run_times": {"this_property": ["r²SCAN single point with independent-particle optics (16 atoms, 216 k-points, 198 bands, k·p interpolation between the k-points): 4.0 min on 4 vCPUs (AMD EPYC)."]}}